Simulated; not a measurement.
{"series": "The ions of AgL (L neutral), in the gas", "what_changes": "the ligand L", "about": "These values are gathered from the members' own records, and the series may have further members that aren't given here. A pair of members is compared in the methods that have both. The methods disagree on it if two put it in opposite orders, each by more than any stated margin, and it's otherwise too close to tell if one is within that margin. Signs are counted likewise. A percentage is null where the mean size is within the margin. Agreement between methods doesn't show that they're right.", "quantities": [{"quantity": "the vertical ionisation energy, in eV", "methods_and_checks": ["Single points in PySCF, in a triple-zeta basis with diffuse functions (quadruple zeta for CCSD(T)), on ωB97X-D3(BJ) structures, with a shared spin–orbit shift and, unless the value is vertical, zero-point energy. A member may never have been made. The check that follows covers only the members that are marked as within it. On 24 measured vertical ionisation energies of transition metals' compounds (d⁰ and d¹⁰ halides and oxides, metallocenes and two carbonyls), ωB97M-V is off by a mean of 0.22 eV (2.3%), which passes the limit of 5% that was set beforehand, as do its trends."], "members": [{"member": "Ag(C2H4) (L = C2H4, ethylene)", "ωB97M-V": 6.17, "PBE0-D3(BJ)": 6.42, "r²SCAN-D4": 6.59, "B2GP-PLYP-D3(BJ)": 6.4, "CCSD(T)": 6.47}, {"member": "Ag(CO) (L = CO, carbonyl)", "ωB97M-V": 6.79, "PBE0-D3(BJ)": 7.16, "r²SCAN-D4": 7.33, "B2GP-PLYP-D3(BJ)": 7.05, "CCSD(T)": 7.03}, {"member": "Ag(N2) (L = N2, dinitrogen)", "note": "Ag(N2) has its N2 only loosely held, 3.4 Å from Ag at the nearest, with no true bond.", "ωB97M-V": 7.15, "PBE0-D3(BJ)": 7.52, "r²SCAN-D4": 7.68, "B2GP-PLYP-D3(BJ)": 7.45, "CCSD(T)": 7.44}, {"member": "Ag(CNMe) (L = CNMe, methyl isocyanide)", "ωB97M-V": 5.47, "PBE0-D3(BJ)": 5.75, "r²SCAN-D4": 5.94, "B2GP-PLYP-D3(BJ)": 5.67, "CCSD(T)": 5.69}, {"member": "Ag(PF3) (L = PF3, trifluorophosphine)", "ωB97M-V": 6.79, "PBE0-D3(BJ)": 7.1, "r²SCAN-D4": 7.22, "B2GP-PLYP-D3(BJ)": 7.05, "CCSD(T)": 7.05}, {"member": "Ag(PH3) (L = PH3, phosphine)", "ωB97M-V": 5.7, "PBE0-D3(BJ)": 5.92, "r²SCAN-D4": 6.08, "B2GP-PLYP-D3(BJ)": 5.88, "CCSD(T)": 5.93}, {"member": "Ag(PMe3) (L = PMe3, trimethylphosphine)", "ωB97M-V": 5.04, "PBE0-D3(BJ)": 5.18, "r²SCAN-D4": 5.33, "B2GP-PLYP-D3(BJ)": 5.18, "CCSD(T)": 5.25}, {"member": "Ag(NH3) (L = NH3, ammine)", "ωB97M-V": 5.8, "PBE0-D3(BJ)": 6.07, "r²SCAN-D4": 6.21, "B2GP-PLYP-D3(BJ)": 6.03, "CCSD(T)": 6.05}], "agreement": {"margin": 0.05, "all methods": {"on_each_member's_sign": {"agree": 8, "disagree": 0}, "on_each_pair's_order": {"agree": 27, "disagree": 0, "too_close_to_tell": 1}}, "PBE0-D3(BJ) against ωB97M-V": {"on_each_member's_sign": {"agree": 8, "disagree": 0}, "on_each_pair's_order": {"agree": 27, "disagree": 0, "too_close_to_tell": 1}, "mean_difference": 0.276, "mean_absolute_difference_as_percent_of_the_mean_size": 4.5, "mean_absolute_difference_in_changes_between_members_as_percent_of_their_mean_size": 10.2}, "r²SCAN-D4 against ωB97M-V": {"on_each_member's_sign": {"agree": 8, "disagree": 0}, "on_each_pair's_order": {"agree": 27, "disagree": 0, "too_close_to_tell": 1}, "mean_difference": 0.434, "mean_absolute_difference_as_percent_of_the_mean_size": 7.1, "mean_absolute_difference_in_changes_between_members_as_percent_of_their_mean_size": 10.8}, "B2GP-PLYP-D3(BJ) against ωB97M-V": {"on_each_member's_sign": {"agree": 8, "disagree": 0}, "on_each_pair's_order": {"agree": 27, "disagree": 0, "too_close_to_tell": 1}, "mean_difference": 0.225, "mean_absolute_difference_as_percent_of_the_mean_size": 3.7, "mean_absolute_difference_in_changes_between_members_as_percent_of_their_mean_size": 6.8}, "CCSD(T) against ωB97M-V": {"on_each_member's_sign": {"agree": 8, "disagree": 0}, "on_each_pair's_order": {"agree": 27, "disagree": 0, "too_close_to_tell": 1}, "mean_difference": 0.25, "mean_absolute_difference_as_percent_of_the_mean_size": 4.1, "mean_absolute_difference_in_changes_between_members_as_percent_of_their_mean_size": 4.3}}}, {"quantity": "the adiabatic ionisation energy, in eV", "methods_and_checks": ["Single points in PySCF, in a triple-zeta basis with diffuse functions (quadruple zeta for CCSD(T)), on ωB97X-D3(BJ) structures, with a shared spin–orbit shift and, unless the value is vertical, zero-point energy. A member may never have been made. Each ion has the lowest form that any start reached. Other isomers weren't searched for, and may lie lower. The check that follows covers only the members that are marked as within it. On 23 measured adiabatic ionisation energies of transition metals' compounds (small oxides, carbonyls, Cp compounds and three monofluorides), ωB97M-V is off by a mean of 0.22 eV (2.9%), which passes the limit of 5% that was set beforehand, as do its trends."], "members": [{"member": "Ag(C2H4) (L = C2H4, ethylene)", "ωB97M-V": 5.86, "PBE0-D3(BJ)": 6.08, "r²SCAN-D4": 6.16, "B2GP-PLYP-D3(BJ)": 6.05, "CCSD(T)": 6.07}, {"member": "Ag(CO) (L = CO, carbonyl)", "ωB97M-V": 6.31, "PBE0-D3(BJ)": 6.6, "r²SCAN-D4": 6.71, "B2GP-PLYP-D3(BJ)": 6.51, "CCSD(T)": 6.49}, {"member": "Ag(N2) (L = N2, dinitrogen)", "note": "Ag(N2) has its N2 only loosely held, 3.4 Å from Ag at the nearest, with no true bond. Ag(N2)⁺ has 1 new Ag–N contact at a bonding distance (2.29 Å). So this value isn't comparable with an intact ion's.", "ωB97M-V": 6.7, "PBE0-D3(BJ)": 7.02, "r²SCAN-D4": 7.1, "B2GP-PLYP-D3(BJ)": 6.94, "CCSD(T)": 6.92}, {"member": "Ag(CNMe) (L = CNMe, methyl isocyanide)", "ωB97M-V": 5.24, "PBE0-D3(BJ)": 5.48, "r²SCAN-D4": 5.65, "B2GP-PLYP-D3(BJ)": 5.4, "CCSD(T)": 5.42}, {"member": "Ag(PF3) (L = PF3, trifluorophosphine)", "ωB97M-V": 6.29, "PBE0-D3(BJ)": 6.51, "r²SCAN-D4": 6.61, "B2GP-PLYP-D3(BJ)": 6.46, "CCSD(T)": 6.44}, {"member": "Ag(PH3) (L = PH3, phosphine)", "ωB97M-V": 5.66, "PBE0-D3(BJ)": 5.85, "r²SCAN-D4": 5.98, "B2GP-PLYP-D3(BJ)": 5.8, "CCSD(T)": 5.85}, {"member": "Ag(PMe3) (L = PMe3, trimethylphosphine)", "ωB97M-V": 4.99, "PBE0-D3(BJ)": 5.1, "r²SCAN-D4": 5.22, "B2GP-PLYP-D3(BJ)": 5.09, "CCSD(T)": 5.17}, {"member": "Ag(NH3) (L = NH3, ammine)", "ωB97M-V": 5.66, "PBE0-D3(BJ)": 5.91, "r²SCAN-D4": 6.03, "B2GP-PLYP-D3(BJ)": 5.86, "CCSD(T)": 5.85}], "agreement": {"margin": 0.05, "all methods": {"on_each_member's_sign": {"agree": 8, "disagree": 0}, "on_each_pair's_order": {"agree": 26, "disagree": 0, "too_close_to_tell": 2}}, "PBE0-D3(BJ) against ωB97M-V": {"on_each_member's_sign": {"agree": 8, "disagree": 0}, "on_each_pair's_order": {"agree": 26, "disagree": 0, "too_close_to_tell": 2}, "mean_difference": 0.23, "mean_absolute_difference_as_percent_of_the_mean_size": 3.9, "mean_absolute_difference_in_changes_between_members_as_percent_of_their_mean_size": 10.7}, "r²SCAN-D4 against ωB97M-V": {"on_each_member's_sign": {"agree": 8, "disagree": 0}, "on_each_pair's_order": {"agree": 26, "disagree": 0, "too_close_to_tell": 2}, "mean_difference": 0.344, "mean_absolute_difference_as_percent_of_the_mean_size": 5.9, "mean_absolute_difference_in_changes_between_members_as_percent_of_their_mean_size": 10.6}, "B2GP-PLYP-D3(BJ) against ωB97M-V": {"on_each_member's_sign": {"agree": 8, "disagree": 0}, "on_each_pair's_order": {"agree": 26, "disagree": 0, "too_close_to_tell": 2}, "mean_difference": 0.175, "mean_absolute_difference_as_percent_of_the_mean_size": 3.0, "mean_absolute_difference_in_changes_between_members_as_percent_of_their_mean_size": 7.3}, "CCSD(T) against ωB97M-V": {"on_each_member's_sign": {"agree": 8, "disagree": 0}, "on_each_pair's_order": {"agree": 26, "disagree": 0, "too_close_to_tell": 2}, "mean_difference": 0.187, "mean_absolute_difference_as_percent_of_the_mean_size": 3.2, "mean_absolute_difference_in_changes_between_members_as_percent_of_their_mean_size": 3.5}}}, {"quantity": "the adiabatic electron affinity, in eV"}, {"quantity": "the peak of the total cross section for ionisation by electrons, in Å²", "methods_and_checks": ["The binary-encounter-Bethe (BEB) model, on PySCF's Hartree–Fock orbitals with its threshold moved to DFT's ionisation energy, or on G₀W₀'s levels from ωB97X-D3(BJ). Both have core potentials beyond Ne. On 1 measured peak cross section of a transition metal's compound, BEB on Hartree–Fock's levels is off by 0.30 Å² (2.0%), but that is too few to judge."], "members": [{"member": "Ag(C2H4) (L = C2H4, ethylene)", "BEB on Hartree–Fock's levels": 10.6, "BEB on G₀W₀'s levels": 12.1}, {"member": "Ag(CO) (L = CO, carbonyl)", "BEB on Hartree–Fock's levels": 7.81, "BEB on G₀W₀'s levels": 9.18}, {"member": "Ag(N2) (L = N2, dinitrogen)", "note": "Ag(N2) has its N2 only loosely held, 3.4 Å from Ag at the nearest, with no true bond.", "BEB on Hartree–Fock's levels": 7.83, "BEB on G₀W₀'s levels": 8.97}, {"member": "Ag(CNMe) (L = CNMe, methyl isocyanide)", "BEB on Hartree–Fock's levels": 11.5, "BEB on G₀W₀'s levels": 13.5}, {"member": "Ag(PF3) (L = PF3, trifluorophosphine)", "BEB on Hartree–Fock's levels": 10.0, "BEB on G₀W₀'s levels": 12.1}, {"member": "Ag(PH3) (L = PH3, phosphine)", "BEB on Hartree–Fock's levels": 10.1, "BEB on G₀W₀'s levels": 11.7}, {"member": "Ag(PMe3) (L = PMe3, trimethylphosphine)", "BEB on Hartree–Fock's levels": 17.5, "BEB on G₀W₀'s levels": 20.4}, {"member": "Ag(NH3) (L = NH3, ammine)", "BEB on Hartree–Fock's levels": 8.84, "BEB on G₀W₀'s levels": 10.4}], "agreement": {"BEB on G₀W₀'s levels against BEB on Hartree–Fock's levels": {"on_each_member's_sign": {"agree": 8, "disagree": 0}, "on_each_pair's_order": {"agree": 25, "disagree": 2, "too_close_to_tell": 1}, "mean_difference": 1.77, "mean_absolute_difference_as_percent_of_the_mean_size": 16.8, "mean_absolute_difference_in_changes_between_members_as_percent_of_their_mean_size": 19.1}}}, {"quantity": "the mean static electronic polarisability, in Å³", "methods_and_checks": ["ωB97M-V without its VV10 term, in PySCF, with all electrons in x2c-TZVPPall and diffuse functions. The polarisability is the electronic part alone, from the dipole in small static fields. The check that follows covers only the members that are marked as within it. On 16 measured polarisabilities (of hydrides, halides, three metallocenes and OsO4), ωB97M-V is off by a mean of 0.31 Å³ (3.6%), which passes the limit of 6% that was set beforehand, as do its trends."], "members": [{"member": "Ag(C2H4) (L = C2H4, ethylene)", "ωB97M-V": 13.7}, {"member": "Ag(CO) (L = CO, carbonyl)", "ωB97M-V": 11.9}, {"member": "Ag(N2) (L = N2, dinitrogen)", "note": "Ag(N2) has its N2 only loosely held, 3.4 Å from Ag at the nearest, with no true bond.", "ωB97M-V": 10.6}, {"member": "Ag(CNMe) (L = CNMe, methyl isocyanide)", "ωB97M-V": 16.4}, {"member": "Ag(PF3) (L = PF3, trifluorophosphine)", "ωB97M-V": 13.6}, {"member": "Ag(PH3) (L = PH3, phosphine)", "ωB97M-V": 15.7}, {"member": "Ag(PMe3) (L = PMe3, trimethylphosphine)", "ωB97M-V": 21.5}, {"member": "Ag(NH3) (L = NH3, ammine)", "ωB97M-V": 13.8}]}]}